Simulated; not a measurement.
{"formula": "Pr2Fe2O3S2", "space_group": "I4/mmm", "property": "lattice thermal conductivity", "of": {"temperature_K": 300}, "method": {"name": "harmonic phonons by finite displacements in r²SCAN", "program": "Our DFT code for the forces and phonopy 4.13 for the interpolation, with our own scripts for the force constants and sums", "known_error": "In our tests of r²SCAN, 11 of 136 crystals with a measured structure had an imaginary mode, and in 7 crystals whose lowest mode was at 20i to 73i cm⁻¹, VASP's lay within 9 cm⁻¹ of it."}, "notes": ["The modes are counted in a larger cell than the crystal's primitive one, and each wave holds several of the crystal's own. So Γ, the zone's boundary and a wave that doubles the cell are here the larger cell's, and no frequency counts as the crystal's value at one of those.", "Wavevectors q are in the reciprocal axes of the conventional cell.", "Our tests of these vibrations against measurement had no crystal with a partly filled 4f shell in the core.", "The remaining notes are on the crystal's structure and ground state.", "Pr is calculated as trivalent, with its 4f electrons held in the core, so their moment and levels are left out. Its PAW file is pslibrary's, regenerated with an added f projector that was set by agreement with VASP.", "Pr's filled 4f level can really lie above the anions' bands, and narrow the gap greatly.", "r²SCAN can choose the wrong magnetic order, or give one to a crystal that really has none.", "r²SCAN puts the magnetic metals Cr, Fe and Co too low in energy beside many of their compounds, so this crystal's energy above the hull may be too high."], "caution": "The crystal's structure or ground state is in some doubt; see the notes after the results.", "values": {"conductivity_W_per_m_K": null}, "structure": {"cell": {"a": 4.009, "c": 17.925}, "sites": [["Pr", "4e", 0, 0, 0.1815], ["Fe", "4c", 0, 0.5, 0], ["O", "2a", 0, 0, 0], ["O", "4d", 0, 0.5, 0.25], ["S", "4e", 0, 0, 0.4069]], "relaxed_in": "r²SCAN", "starting_structure": "a calculated one from the Materials Project"}, "ground_state": {"method": "r²SCAN", "program": "our DFT code", "energy_above_hull_meV_per_atom": 55, "magnetic_order_without_4f_moments": "antiferromagnetic"}, "notes_on_the_results": {"notes": ["No conductivity was calculated, since the Boltzmann equation needs every phonon to be real.", "There are imaginary modes at 1 of the 9 wavevectors that were calculated. The lowest calculated mode is 16i cm⁻¹ at q = (2/5, 0, 0). It has 38% of its kinetic energy on O, 29% on Pr and 24% on S. O moves furthest. So the crystal would probably distort at 0 K, unless zero-point motion prevents it. Heat can make such a structure stable, which harmonic phonons can't show.", "The remaining notes are on the crystal's structure and ground state.", "Without a U, the gap in r²SCAN of a compound with moments on an open d shell can be several times too narrow."]}, "run_times": {"this_property": ["Our DFT code, r²SCAN single point, 148 runs (spin-polarised): from 72 s (36 atoms, 96 k-points) to 9.4 min (72 atoms, 48 k-points) on 16 vCPUs, summing to 13 h.", "Our DFT code, r²SCAN single point, 27 runs (180 atoms, 24 k-points, spin-polarised): 13 to 22 min each on 32 vCPUs, summing to 7.6 h.", "Our DFT code, PBEsol+U single point, 2 runs (36 atoms, 18 k-points, spin-polarised): 49 to 51 s each on 4 vCPUs.", "Our DFT code, PBEsol+U single point (36 atoms, 75 k-points, spin-polarised): 36 s on 16 vCPUs (AMD EPYC).", "Our DFT code, PBEsol+U search for the lowest filling of the orbitals (36 atoms, 9 k-points, spin-polarised, light settings): 1.9 min on 4 vCPUs (AMD EPYC).", "Our DFT code, PBEsol+U relaxation (36 atoms, 18 k-points, spin-polarised, 8 steps): 2.8 min on 16 vCPUs (AMD EPYC).", "Our DFT code, PBEsol+U single point with band energies, 3 runs (36 atoms, 75 k-points, spin-polarised): from 38 s (bands at 18 k-points) to 78 s (bands at 60 k-points) on 16 vCPUs, summing to 2.6 min.", "Our DFT code, PBEsol+U DFPT permittivity and Born charges with their ground state (36 atoms, 32 k-points, 128-point k-mesh for the field's response in a reduced basis, spin-polarised): 13 min on 32 vCPUs (AMD EPYC).", "phonopy, phonon spectrum and thermal properties from given force constants (18 atoms): 5 s on 4 vCPUs (AMD EPYC).", "phonopy, phonon density of states from given force constants (18 atoms): 3 s on 4 vCPUs (AMD EPYC).", "Together these used 460 vCPU-hours."]}}